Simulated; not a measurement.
{"title": "SiH₂(g) → SiH₂*, at neighbouring atoms of two dimers in one row (bare Si and bare Si) on Si(001)-2×1", "sort": "addition to dangling bonds", "process": "epitaxy on Si from the vapour, or its doping, pretreatment or contamination", "equation": "SiH₂(g) → SiH₂*", "surface": "Si(001)-2×1: rows of dimers, eight to a cell. It is clean. The site is neighbouring atoms of two dimers in one row (Si and Si), which are bare. In the equation, * marks a group on the surface.", "molecules": ["silylene"], "series": [{"series": "addition to dangling bonds, as the site changes (reaction: SiH₂(g) → SiH₂*; crystal: Si; face: (001)-2×1; cover of the other sites: none)", "what_changes": "the site", "here": "at neighbouring atoms of two dimers in one row (bare Si and bare Si)"}, {"series": "addition to dangling bonds, as the reaction changes (crystal: Si; face: (001)-2×1; cover of the other sites: none; at neighbouring atoms of two dimers in one row (bare Si and bare Si))", "what_changes": "the reaction", "here": "SiH₂(g) → SiH₂*"}, {"series": "addition to dangling bonds, as the crystal changes (reaction: SiH₂(g) → SiH₂*; face: (001)-2×1; cover of the other sites: none; site: neighbouring atoms of two dimers in one row)", "what_changes": "the crystal", "here": "Si, at neighbouring atoms of two dimers in one row (bare Si and bare Si)"}, {"series": "addition to dangling bonds, as the site's atoms change (reaction: SiH₂(g) → SiH₂*; crystal: Si; face: (001)-2×1; cover of the other sites: none; site: neighbouring atoms of two dimers in one row)", "what_changes": "the site's atoms", "here": "at neighbouring atoms of two dimers in one row (bare Si and bare Si)"}], "method": {"slab": "The slab has 7 atomic layers, and was built at the bulk's r²SCAN+rVV10 lattice constants. Its lowest two layers are held, as is the underside's ending of H. The top's reconstruction and cover were chosen, and weren't tested against others. For this record DFT relaxed all but the 64 held atoms of the slab's 144 (Si₁₁₂H₃₂), in a periodic cell of 15.37 by 15.37 Å at 90° (2.36 nm²) that is 27.5 Å high.", "dft": "Plane-wave PAW DFT in our DFT code, with a cutoff of 510 eV (around which the plane waves fade out), the single k-point (0.25, 0.25), Gaussian smearing of 0.02 eV and a dipole correction. Each gas is one molecule in a box, at the same cutoff. Structures were converged on r²SCAN+rVV10's own forces, to 0.03 eV/Å unless a doubt says otherwise, by our optimiser, in which a learned potential only chooses the next point. Each energy is then a single point with a search for lower electronic states, magnetic ones included. The values in HSE06-D3(BJ), rev-vdW-DF2 and RPBE are such single points on r²SCAN+rVV10's structures, and not those methods' own minima or saddles. RPBE has no dispersion term, so can put a state that dispersion binds, as it does a large adsorbed molecule, far too high.", "search": "Paths were searched with the potential PET-MAD (PET-MAD-S 1.6, learned from r²SCAN without spin), with D3(BJ) added. From 1 choice of reacting atoms it relaxed 97 poses with the bonds half made, tried to climb from 6 of them to saddles, and drove the bonds from 10 other starts, and found 9 paths, repeats included. 3 of the lowest paths were then tried in DFT. The record gives one that runs downhill from the gas if there is one, and otherwise the lowest, preferring those without side reactions. Each saddle has a negative curvature in DFT, and was followed down on both sides. A lower path, or another reaction altogether, may exist. Any barrier between the gas and the path's start wasn't searched for in DFT.", "zero_point_terms": "They are harmonic, from the vibrations of 10 atoms at and around the reacting bonds, with all the others held. Each is for r²SCAN+rVV10's own states, and needn't suit a method whose value is between others.", "warnings": "The optimiser's points go through the program's interface for dynamics, which can warn of a trajectory's energy whenever the search jumps to an unrelated structure. A real change of electronic state at a given structure shows against its single point, and is then listed as a doubt."}, "known_errors": ["This sort of step missed our check against measurements. Against the measured activation energy of acetylene's sticking on Si(001), with zero-point terms added and the lowest of our mechanisms, r²SCAN+rVV10 was 0.50 eV too low (311% of its size). On the same structures the error was 0.48 eV (302%) in HSE06-D3(BJ), 0.41 eV (255%) in rev-vdW-DF2, 0.01 eV (6%) in RPBE. An apparent activation energy of sticking is only a rough measure of the saddle's energy from the gas.", "In 94 random steps of this kind, a second search with two to four times the tries found a path more than 0.1 eV lower, or one with no barrier, in 6, where barriers averaged 1.0 eV. Six slower ones hadn't ended, and neither search can find a mechanism that wasn't among its routes.", "On our structures, mostly of non-metals, VASP's single points repeated 133 of r²SCAN+rVV10's barriers to 0.008 eV on average (1% of their mean size), and 159 reaction energies to 0.012 eV (1%). A finer k-mesh moved such values by under 0.01 eV on average (under 1%), and by 0.17 eV at most.", "Energies are electronic ones, extrapolated to no smearing, with no zero-point, thermal or entropy terms and no spin–orbit coupling. They hold for this slab and coverage, and the slab's size wasn't varied for this case."], "doubts": ["Some of these results are doubtful; see the notes after them."], "reacting_bonds": {"site_and_mechanism": "the Si atom bridges the two sites", "bonds_to_form": ["Si145–Si11", "Si145–Si15"]}, "outcome": "One saddle was found on the path.", "values": [{"quantity": "barrier", "definition": "The energy of the saddle less that of the path's start.", "eV": null, "withheld_because": ["In the path's start the gas has already added across two atoms of the surface, so the path from there only rearranges that product."]}, {"quantity": "saddle's energy from the gas", "definition": "The energy of the saddle less that of the reactants apart. It's negative where the saddle lies below the gas's level.", "eV": null, "withheld_because": ["In the path's start the gas has already added across two atoms of the surface, so the path from there only rearranges that product."]}, {"quantity": "reverse barrier", "definition": "The energy of the saddle less that of the path's end.", "eV": null, "withheld_because": ["In the path's start the gas has already added across two atoms of the surface, so the path from there only rearranges that product."]}, {"quantity": "adsorption energy, with a bond of the step's already formed", "definition": "The energy of the path's start less that of the reactants apart. In that state Si15–Si145 formed already, so the step has begun. Only places near the reacting sites were searched.", "eV": null, "withheld_because": ["In the path's start the gas has already added across two atoms of the surface, so the path from there only rearranges that product."]}, {"quantity": "reaction energy", "definition": "The energy of the path's end less that of the reactants apart. It's negative where the step releases energy. The product is the minimum in which this path ends, relaxed again from a start with unpaired spins, and may not be the lowest.", "eV": {"r²SCAN+rVV10": -3.68, "HSE06-D3(BJ)": -3.61, "rev-vdW-DF2": -3.11, "RPBE": -2.77}, "agreement": "The slab's 3 methods with dispersion agree on the sign, and span 0.57 eV, or 15% of r²SCAN+rVV10's value. RPBE, without dispersion, has the same sign as r²SCAN+rVV10.", "zero_point_term_to_add_eV": {"r²SCAN+rVV10": 0.17}}], "notes": ["In the potential, 5 of the 9 paths that were found reached the product with no saddle.", "No rate is given, since the barrier or the vibrations that were calculated don't support one.", "HSE06-D3(BJ)'s values are less sure, since the program warned of the surface before the step, the path's start, the saddle and the path's end (dispersion reference change)."], "states": {"about": "All of these are r²SCAN+rVV10's, unless a key names another method. An atom's number is its place in the cell, and a bonded neighbour is any atom within about 1.3 times the sum of the covalent radii, which at a saddle can be a mere contact. Energies count from the surface before the step, with any arriving gas far away. An imaginary wavenumber is from DFT's curvature along a direction that the optimiser's model gave, so its size is a lower limit. Stiff vibrations are the harmonic ones above 1300 cm⁻¹, of the atoms around the reacting bonds alone. Bader's charges are left out where their basins were doubtful, and on a slab with covalent bonds between like atoms, where their signs can mislead. Löwdin's are on another scale, and are too positive by the electrons that their orbitals miss, as their mean shows. Atoms' moments are Hirshfeld's. A slab's gap and edges are those of the whole thin slab at its k-points, surface states and underside included, so they aren't the material's own. Those points omit Γ, so they can overstate even the slab's gap, and serve only to compare states. Where a molecule has no bound empty level, its LUMO is a state of its box. The dipole is the whole cell's, and is positive where its positive end is on top.", "in_order": [{"state": "the surface before the step", "is": "a minimum", "bonded_neighbours_Å": {"Si11": "Si12 2.34, Si23 2.39, Si27 2.39", "Si15": "Si27 2.33, Si31 2.33, Si16 2.34"}, "loewdin_charges_e": {"Si11": -0.12, "Si15": 0.24, "mean of all atoms": 0.04}, "gap_eV": {"r²SCAN+rVV10": 0.58, "HSE06-D3(BJ)": 0.96}, "band_edges_from_the_vacuum_eV": {"r²SCAN+rVV10": {"highest_filled": -5.34, "lowest_empty": -4.76}, "HSE06-D3(BJ)": {"highest_filled": -5.51, "lowest_empty": -4.55}}, "dipole_e_Å": -0.33}, {"state": "the arriving gas", "is": "a molecule of SiH₂", "stiff_vibrations_per_cm": [2040, 2044], "bonded_neighbours_Å": {"Si145": "H147 1.52, H146 1.52"}, "loewdin_charges_e": {"Si145": 0.29, "mean of all atoms": 0.05}, "homo_lumo_gap_eV": {"r²SCAN+rVV10": 2.58, "HSE06-D3(BJ)": 3.01}}, {"state": "the path's start", "is": "a minimum", "energy_eV": -3.72, "lengths_Å": {"Si145–Si11": 4.36, "Si145–Si15": 2.32}, "stiff_vibrations_per_cm": [2199, 2227], "bonded_neighbours_Å": {"Si11": "Si12 2.32, Si23 2.38, Si27 2.38", "Si15": "Si145 2.32, Si31 2.35, Si27 2.35, Si16 2.43", "Si145": "H147 1.48, H146 1.48, Si16 2.32, Si15 2.32"}, "loewdin_charges_e": {"Si11": -0.14, "Si15": -0.01, "Si145": 0.35, "mean of all atoms": 0.04}, "gap_eV": {"r²SCAN+rVV10": 0.62, "HSE06-D3(BJ)": 1.01}, "dipole_e_Å": -0.16, "other_bonds_since_the_reactants": "Si16–Si145 formed"}, {"state": "the saddle", "is": "a saddle", "energy_eV": -2.57, "lengths_Å": {"Si145–Si11": 2.89, "Si145–Si15": 2.35}, "imaginary_wavenumber_per_cm": 201, "stiff_vibrations_per_cm": [2126, 2170], "bonded_neighbours_Å": {"Si11": "Si27 2.37, Si12 2.39, Si23 2.44, Si145 2.89", "Si15": "Si27 2.33, Si145 2.35, Si31 2.39, Si16 2.40", "Si145": "H146 1.49, H147 1.49, Si15 2.35, Si16 2.71, Si11 2.89"}, "loewdin_charges_e": {"Si11": -0.12, "Si15": 0.04, "Si145": 0.38, "mean of all atoms": 0.04}, "gap_eV": {"r²SCAN+rVV10": 0.6, "HSE06-D3(BJ)": 0.95}, "dipole_e_Å": -0.16, "other_bonds_since_the_reactants": "Si16–Si145 formed"}, {"state": "the path's end", "is": "a minimum", "energy_eV": -3.68, "lengths_Å": {"Si145–Si11": 2.4, "Si145–Si15": 2.41}, "stiff_vibrations_per_cm": [2149, 2174], "bonded_neighbours_Å": {"Si11": "Si27 2.35, Si12 2.39, Si23 2.40, Si145 2.40", "Si15": "Si27 2.35, Si16 2.39, Si145 2.41, Si31 2.42", "Si145": "H146 1.49, H147 1.49, Si11 2.40, Si15 2.41"}, "loewdin_charges_e": {"Si11": 0.01, "Si15": 0.01, "Si145": 0.35, "mean of all atoms": 0.04}, "moments_muB": {"cell": 0.0, "Si16": -0.56, "Si12": 0.56}, "gap_eV": {"r²SCAN+rVV10": 0.53, "HSE06-D3(BJ)": 0.88}, "dipole_e_Å": -0.16}]}, "structures": {"about": "Positions in Å of the reacting groups and the atoms that hold them, with the vacuum along +z. The slab is periodic in its plane, so two bonded atoms may be printed a cell apart. The minima and saddles are r²SCAN+rVV10's.", "the path's start": "Si11 8.26 7.68 15.26; Si12 10.48 7.64 14.55; Si15 8.33 11.53 14.89; Si16 10.76 11.53 14.92; Si23 7.78 5.87 13.80; Si27 7.81 9.51 13.80; Si31 7.81 13.55 13.80; Si145 9.52 11.53 16.88; H146 9.55 10.29 17.70; H147 9.55 12.76 17.71", "the saddle": "Si11 8.30 7.88 15.23; Si12 10.59 7.71 14.55; Si15 8.49 11.39 14.77; Si16 10.86 11.51 15.11; Si23 7.73 5.92 13.89; Si27 7.80 9.51 13.59; Si31 7.81 13.51 13.90; Si145 9.10 10.23 16.72; H146 10.36 9.43 16.71; H147 8.84 10.62 18.13", "the path's end": "Si11 8.43 7.92 14.99; Si12 10.80 7.72 14.90; Si15 8.36 11.34 14.98; Si16 10.75 11.46 14.91; Si23 7.75 5.89 13.89; Si27 7.86 9.62 13.46; Si31 7.77 13.43 13.92; Si145 7.64 9.62 16.50; H146 8.02 9.62 17.94; H147 6.15 9.59 16.41"}, "notes_on_the_results": {"doubts": ["A further relaxation, which began with an unpaired electron on each lone dangling bond, lowered the path's end by 0.16 eV in r²SCAN+rVV10, and the values use that form. The way to it wasn't calculated, and any other state with two such bonds may be too high by about as much.", "Another proposed path, which might be lower, came to nothing in DFT. It reacted in another way first.", "The single point of the arriving gas has a force of 0.24 eV/Å, where the run that made its structure had 0.01."]}, "run_times": ["relaxations with the learned potential PET-MAD and D3(BJ) (144 atoms): 34 s on 8 vCPUs (AMD EPYC).", "r²SCAN+rVV10 relaxation in our DFT code, with the learned potential PET-MAD choosing the steps, 4 runs (144 to 149 atoms): 44 to 398 s each on 16 vCPUs (AMD EPYC, Intel Xeon).", "r²SCAN+rVV10 single point in our DFT code, with a search for lower electronic states, 6 runs (144 to 147 atoms): 110 to 259 s each on 16 vCPUs (AMD EPYC).", "search for the step's paths with the learned potential PET-MAD and D3(BJ) (147 atoms): 2,654 s on 16 vCPUs (AMD EPYC).", "r²SCAN+rVV10 relaxation of a molecule in our DFT code, with the learned potential PET-MAD choosing the steps (3 atoms): 16 s on 8 vCPUs (AMD EPYC).", "r²SCAN+rVV10 single point of a molecule in our DFT code, with a search for lower electronic states (3 atoms): 55 s on 8 vCPUs (AMD EPYC).", "r²SCAN+rVV10 search for saddles and their ends in our DFT code, with the learned potential PET-MAD choosing the steps (147 atoms): 5,042 s on 16 vCPUs (Intel Xeon).", "rev-vdW-DF2 single point of a molecule in our DFT code, with a search for lower electronic states (3 atoms): 14 s on 8 vCPUs (AMD EPYC).", "RPBE single point of a molecule in our DFT code, with a search for lower electronic states (3 atoms): 8 s on 8 vCPUs (AMD EPYC).", "HSE06-D3(BJ) single point of a molecule in our DFT code, with a search for lower electronic states (3 atoms): 20 s on 8 vCPUs (AMD EPYC).", "rev-vdW-DF2 single point in our DFT code, with a search for lower electronic states (144 atoms): 59 s on 16 vCPUs (AMD EPYC).", "RPBE single point in our DFT code, with a search for lower electronic states (144 atoms): 51 s on 16 vCPUs (AMD EPYC).", "HSE06-D3(BJ) single point in our DFT code, with a search for lower electronic states (144 atoms): 22 s on one H200.", "rev-vdW-DF2 single points on 3 structures in our DFT code, with a search for lower electronic states (147 atoms): 1,441 s on 16 vCPUs (Intel Xeon).", "RPBE single points on 3 structures in our DFT code, with a search for lower electronic states (147 atoms): 254 s on 16 vCPUs (AMD EPYC).", "HSE06-D3(BJ) single points on 3 structures in our DFT code, with a search for lower electronic states (147 atoms): 2,272 s on 16 vCPUs (AMD EPYC).", "r²SCAN+rVV10 force constants by finite differences in our DFT code, 4 runs (144 to 147 atoms): 400 to 9,783 s each on 16 vCPUs (AMD EPYC, Intel Xeon).", "r²SCAN+rVV10 force constants by finite differences in our DFT code (3 atoms): 43 s on 8 vCPUs (AMD EPYC)."]}